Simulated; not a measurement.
{"formula": "Ba4ZrN4", "space_group": "P-1", "property": "elastic stiffness", "method": {"name": "r²SCAN, from the stresses under strains of about 1% with the atoms relaxed, at 0 K", "program": "dft", "known_error": "In our tests of r²SCAN on semiconductors and insulators without moments, the bulk modulus was typically 6% from the measured one (167 crystals), and the shear modulus 4%, mostly too high (57)."}, "notes": ["The constants are the independent ones, in Voigt's notation, with x along a and y in the plane of a and b.", "The first three moduli are a polycrystal's, as Hill's means of Reuss's and Voigt's bounds, and they give the sound speeds and the Debye temperature. The hydrostatic bulk modulus is a single crystal's, in the limit of zero pressure. The minimum conductivity is Cahill's estimate of what vibrations alone would carry in the same solid fully disordered, at high temperature, and isn't the crystal's.", "An elastically stable crystal can still have unstable vibrations.", "The remaining notes are on the crystal's structure and ground state.", "The gap in r²SCAN is typically 20 to 30% too narrow, by our tests."], "values": {"bulk_modulus_GPa": 56.6, "shear_modulus_GPa": 20.2, "young_modulus_GPa": 54.0, "poisson_ratio": 0.34, "elastically_stable": true, "elastic_constants_GPa": {"C11": 90.6, "C12": 42.5, "C13": 43.1, "C22": 80.9, "C23": 46.8, "C33": 92.5, "C44": 20.9, "C55": 22.9, "C66": 22.9, "C14": -6.9, "C15": 9.6, "C16": -9.0, "C24": 2.4, "C25": 14.3, "C26": 3.1, "C34": -9.0, "C35": 0.5, "C36": 10.3, "C45": -0.9, "C46": -0.2, "C56": 0.2}, "density_g_per_cm3": 5.69, "hydrostatic_bulk_modulus_GPa": 54.4, "bulk_modulus_bounds_GPa": [54.4, 58.8], "shear_modulus_bounds_GPa": [18.2, 22.1], "universal_anisotropy_index": 1.2, "bulk_over_shear_modulus": 2.81, "young_moduli_along_x_y_z_GPa": [53.2, 42.0, 47.8], "linear_compressibilities_along_x_y_z_per_TPa": [6.29, 7.87, 4.25], "longitudinal_sound_speed_km_per_s": 3.83, "transverse_sound_speed_km_per_s": 1.88, "mean_sound_speed_km_per_s": 2.11, "debye_temperature_K": 223, "minimum_lattice_thermal_conductivity_W_per_m_K": 0.53}, "structure": {"cell": {"a": 6.857, "b": 6.87, "c": 9.99, "alpha": 71.71, "beta": 78.7, "gamma": 65.79}, "sites": [["Ba", "2i", 0.2152, 0.4766, 0.118], ["Ba", "2i", 0.2367, 0.9204, 0.3378], ["Ba", "2i", 0.2453, 0.2618, 0.5351], ["Ba", "2i", 0.2824, 0.008, 0.9368], ["Zr", "2i", 0.2801, 0.6578, 0.7419], ["N", "2i", 0.0366, 0.8265, 0.8725], ["N", "2i", 0.1114, 0.6786, 0.5785], ["N", "2i", 0.4486, 0.3462, 0.8746], ["N", "2i", 0.487, 0.832, 0.6858]], "relaxed_in": "r²SCAN", "starting_structure": "a calculated one from the Materials Project"}, "ground_state": {"method": "r²SCAN", "program": "dft", "energy_above_hull_meV_per_atom": 20, "magnetic_order": "none"}, "run_times": {"this_property": ["r²SCAN relaxation in a fixed cell for the elastic constants, 7 runs (18 atoms, 60 k-points): from 51 s to 1.8 min (both of those: 5 steps) on 4 vCPUs (Intel Xeon), summing to 7.8 min.", "r²SCAN relaxation in a fixed cell for the elastic constants, 5 runs (18 atoms, 60 k-points, 5 steps): 20 to 33 s each on 16 vCPUs (AMD EPYC), summing to 2.4 min.", "r²SCAN relaxation in a fixed cell for the elastic constants (18 atoms, 60 k-points, 3 steps): 3 s on one H100 GPU.", "Together these used 69 vCPU-minutes and 3 s of an H100."]}}